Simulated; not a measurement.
{"formula": "SrCrO3", "space_group": "P2_1/m", "property": "refractive index and optical absorption", "method": {"name": "r²SCAN+U by independent particles, moved to HSE06's gap, without excitons, local fields, phonons or spin–orbit coupling", "program": "dft", "known_error": "We have no test on magnets, and in our tests on 54 other crystals with direct gaps over 1.2 eV, it missed the refractive index measured below the gap by 3% on average."}, "notes": ["HSE06 can hold up moments and open a false gap in a compound that is really a metal, as many with one d electron or a mixed valence are.", "The onsets share the error of HSE06's gap. In our tests on 44 magnetic insulators of 3d metals, HSE06 missed the measured gap, mostly an edge of absorption, by 0.7 eV on average, and was usually too wide.", "The remaining notes are on the crystal's structure and ground state.", "r²SCAN+U can choose the wrong magnetic order, or give one to a crystal that really has none.", "With a U, an order of the d orbitals can distort a crystal far more than it really does."], "caution": "Some of these results are doubtful; see the notes after them.", "structure": {"cell": {"a": 5.43, "b": 13.416, "c": 5.435, "beta": 119.17}, "sites": [["Sr", "2e", 0.0028, 0.25, 0.9825], ["Sr", "4f", 0.3352, 0.0944, 0.6593], ["Cr", "2a", 0, 0, 0], ["Cr", "4f", 0.3335, 0.6553, 0.6802], ["O", "2e", 0.514, 0.25, 0.0087], ["O", "2e", 0.5188, 0.25, 0.4773], ["O", "2e", 0.974, 0.25, 0.4734], ["O", "4f", 0.159, 0.5811, 0.3274], ["O", "4f", 0.1599, 0.5806, 0.8346], ["O", "4f", 0.3402, 0.0817, 0.167]], "relaxed_in": "r²SCAN+U (U = 1 eV on Cr)", "starting_structure": "a calculated one from the Materials Project"}, "values": {"refractive_index_at_long_wavelengths": 2.52, "electronic_permittivity": 6.35, "refractive_index_at_589_nm": 3.18, "refractive_index_at_589_nm_by_polarisation": {"at 57° from c": 2.45, "along b": 3.41, "at 28° from a": 3.56}, "birefringence_at_long_wavelengths": 0.399, "birefringence_at_589_nm": 1.118, "abbe_number": null, "onset_of_direct_absorption_at_1_per_μm_eV": 2.12, "onset_above_band_gap_eV": 0.19, "onset_of_direct_absorption_at_10_per_μm_eV": 2.29, "direct_absorption_at_589_nm_per_μm": 0.79, "efficiency_of_an_ideal_solar_cell_0.5_μm_thick_by_direct_absorption_percent": 20.0}, "ground_state": {"method": "r²SCAN+U", "program": "dft", "energy_above_hull_meV_per_atom": 36, "magnetic_order": "antiferromagnetic"}, "notes_on_the_results": {"notes": ["Every transition is moved up by 1.60 eV, which makes the least direct gap 1.93 eV, as in HSE06. That is also its band gap.", "The transition across r²SCAN+U's least direct gap is forbidden or nearly so: its Kane energy 2|p|²/m is under 0.01 eV. No transition at that point up to 3.0 eV higher has a mean Kane energy of 1 eV.", "Some polarisation reaches 1 per μm at 1.98 eV, and at 2.26 eV all of them do, a spread of 0.28 eV. The first polarisation lies along b and the last at 56° from c, 90° apart. In between, the strongest absorption falls back to 0.81 per μm, at 2.04 eV.", "Up to 9 eV, the mean ε₂, smoothed by 0.1 eV, has peaks of 7.8 at 2.4 eV, 3.6 at 4.0 eV and 6.4 at 5.4 eV.", "Light of 589 nm lies above the direct gap, so the index there is the real part of a complex one, which we haven't tested and which can change fast with the wavelength. The mean index doesn't rise from 656 nm to 486, where it is 2.90 and 2.48, so it has no Abbe number.", "Sunlight (AM1.5G) offers 16.3 mA/cm² above the band gap of 1.93 eV, of which a film 500 nm thick on a mirror, with no reflection at its front, absorbs 13.4. With only the radiative loss of a perfect absorber with that gap, a film's efficiency would be 20.0%. That is as uncertain as the absorption near the edge.", "The shift exceeds the gap that it corrects, so the strength of the absorption near the edge is uncertain. Where that absorption is strong, the index is uncertain too, even at long wavelengths. In a magnet one shift for all transitions is crude, and those within an ion's own shell, which colour many such crystals, are missing.", "The remaining notes are on the crystal's structure and ground state.", "The crystal's relaxation began in space group P6_3/mmc with 30 atoms in the primitive cell, and didn't keep that symmetry.", "In our tests on oxides of tetravalent or pentavalent Cr, so narrow a gap in r²SCAN with a U was typically a quarter of HSE06's. So it may be several times too narrow, though the only one that we could set against measurement was too wide."]}, "run_times": {"this_property": ["HSE06 single point with band energies (60 atoms, 12 k-points, bands at 4 k-points, spin-polarised): 2.7 min on 32 vCPUs (Intel Xeon).", "r²SCAN+U single point with independent-particle optics (60 atoms, 72 k-points, 530 bands, k·p interpolation between the k-points, spin-polarised): 5.8 min on 16 vCPUs (AMD EPYC).", "r²SCAN+U single point with independent-particle optics (60 atoms, 72 k-points, 1 k-point for the optics, 187 empty bands, spin-polarised): 6.0 min on 16 vCPUs (AMD EPYC).", "Together these used 4.6 vCPU-hours."]}}